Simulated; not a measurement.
{"material": "amorphous SiO₂/largely crystalline HfO₂ with an oxide layer of 50% In and 50% Mo", "family": "dipole layers between amorphous silica and largely crystalline hafnia", "design": {"dopant": "Mo", "codopant": "In", "share": 50}, "added_cations_1e14_per_cm2": {"In": 3.63, "Mo": 3.63}, "method": "Learned potentials made this structure. NEP89 quenched the two films, and PET-MAD relaxed them, and then, with every mass set to 25 u, melted the middle of the stack at 5000 K, held it at 3200 K for 4.5 ps, cooled it to 1400 K in 9 ps and then to 100 K, and relaxed it. r²SCAN at 500 eV (PAW, Γ point, dipole correction) then relaxed it for up to 12 steps, towards 0.12 eV/Å. Atoms tagged 0 stayed where the potentials put them, and those tagged 2 moved as one body. The undoped stacks' and crystalline oxides' values were calculated beforehand in the DFT code, with the same PAW files. A threshold shift is the vacuum step of a blank, which is the same stack with a layer of HfO₂, less this stack's.", "check_against_measurements": "This method missed its check: for six elements, differences between mean shifts were 0.32 V off, where 0.25 was allowed and predicting no change gives 0.44. That supports a large change's direction, and not its size. The other quantities are unchecked. No measured shift was compared for In. No measured shift was compared for Mo.", "limits": "There is no silicon channel, gate metal or fixed charge, and the layer was put at the interface by hand. The potentials have no explicit long-range electrostatics. PET-MAD's energies favour large dipoles more than r²SCAN's do, so it probably exaggerates differences between layers. The slab's free faces can set its gap. The melt's height is fixed by an assumed volume for each oxide, which the added thickness mostly repeats.", "note": "This is one small glass. Its step scatters from glass to glass by 0.6 to 1.2 V, depending on the layer, so only the mean of many is a prediction. A state's shares are as the DFT code divides it among the atoms, and another division would give other shares.", "zero_of_the_shifts": "The blank only adds HfO₂ to HfO₂, which should shift nothing, yet its vacuum step lies 0.26 ± 0.05 V from that of the stack with no layer, for an unknown cause. So the zero of these shifts is unsure by about that much, and those from the blank were mostly more negative than the measured ones. This layer's mean shift is negative from the blank and positive from the stack with no layer, so the calculation doesn't show which way it moves a threshold.", "threshold_shift_of_all_cells_V": {"mean": -0.236, "standard_error": 0.079, "cells": 126, "mean_from_the_stack_with_no_layer": 0.022}, "r2SCAN": {"vacuum_step_hafnia_less_silica_eV": -1.692, "slab_gap_eV": 2.094, "highest_filled_state_shares": {"O": 0.96, "Si": 0.0, "Hf": 0.04, "In": 0.0, "Mo": 0.0}, "lowest_empty_state_shares": {"O": 0.39, "Si": 0.0, "Hf": 0.02, "In": 0.01, "Mo": 0.59}, "threshold_shift_V": 0.34, "largest_force_left_eV_per_angstrom": 0.116, "dopants": {"In": {"effective_coordination_number": 4.15, "oxygen_bond_angstrom": 2.089, "share_of_its_oxygens_on_Si": 0.5, "share_of_its_oxygens_on_Hf": 0.38}, "Mo": {"effective_coordination_number": 4.14, "oxygen_bond_angstrom": 1.801, "share_of_its_oxygens_on_Si": 0.24, "share_of_its_oxygens_on_Hf": 0.35}}, "Si_O_Si_bridges": 40, "oxygens_on_one_Si": 16, "O_O_bonds": 0}, "structure_from_the_learned_potentials": {"cell_angstrom": [10.5, 10.5, 30.0], "elements": "O O O O Si O O Si O Si O Si O O O O O Si Si O O Si Si Si O Si O O O Si O O O Si Si O O O Si O Si O O Si O Si O O Si O O O O O Si O O O O O O Si O Si Si O O O Si O O Si O O Hf O O O O O Hf O Hf Hf O O O Hf Hf O Hf Hf O O Hf Hf O O O O O O O O O Hf O O Hf Hf O O O O O O O Hf O O O Hf Hf Hf O Hf Hf O O O Hf O O O Hf O O O Hf O Hf O Hf O In O O O Mo Mo O O O O In O O O In Mo In O O O Mo O O O O O", "tags": "11101010110011101010101001111111010100000111000000000001100111001111000111221212221211212222211111112212122121221211212111211122221221122111212211111111111111111111111111", "positions_angstrom": [[5.942, 4.3, 13.143], [7.78, 8.266, 9.881], [10.233, 3.058, 15.06], [5.884, 2.443, 5.69], [0.764, 1.901, 14.487], [0.564, 1.267, 5.605], [9.756, 5.597, 16.527], [8.22, 1.629, 8.49], [8.947, 5.993, 9.352], [6.841, 3.771, 11.93], [4.979, 0.571, 7.455], [3.121, 4.092, 7.872], [7.772, 2.51, 12.492], [0.423, 9.425, 9.752], [3.046, 5.338, 16.27], [8.508, 2.124, 5.45], [9.572, 0.427, 11.732], [9.2, 8.319, 6.067], [1.497, 8.411, 9.171], [8.0, 7.351, 5.461], [5.458, 0.723, 10.114], [5.835, 0.018, 8.708], [8.142, 1.233, 11.611], [1.862, 1.843, 8.967], [3.276, 1.653, 5.821], [4.393, 7.998, 9.151], [8.259, 1.81, 10.091], [2.839, 4.98, 9.235], [0.269, 4.768, 10.696], [1.684, 5.517, 10.281], [1.562, 7.08, 13.684], [1.178, 6.947, 9.767], [7.012, 6.582, 7.738], [9.324, 5.606, 10.879], [3.934, 6.487, 6.359], [3.044, 8.768, 9.574], [9.583, 1.3, 7.686], [5.411, 6.386, 5.665], [4.66, 1.943, 6.639], [0.157, 7.94, 5.418], [6.974, 6.236, 6.137], [0.897, 2.029, 12.866], [3.297, 2.078, 9.787], [2.579, 5.945, 13.194], [1.915, 0.639, 7.875], [9.534, 1.0, 6.083], [1.792, 3.168, 8.004], [2.84, 7.321, 5.5], [8.152, 7.243, 8.698], [7.395, 0.229, 8.302], [2.162, 9.77, 5.614], [4.149, 7.168, 7.801], [7.429, 4.682, 5.818], [3.195, 5.057, 6.584], [1.643, 8.293, 5.997], [4.126, 1.804, 12.259], [4.972, 7.355, 10.615], [9.048, 9.944, 5.816], [7.467, 2.858, 7.732], [6.206, 8.67, 13.483], [5.775, 3.214, 10.765], [6.983, 10.137, 13.877], [4.41, 3.12, 7.729], [1.981, 0.748, 6.23], [4.626, 2.002, 10.741], [0.894, 1.558, 10.244], [5.581, 8.962, 8.747], [2.132, 2.048, 15.338], [7.337, 3.072, 6.124], [9.196, 7.953, 7.67], [1.437, 8.235, 7.594], [0.68, 0.887, 11.713], [6.086, 2.76, 18.178], [2.777, 9.298, 18.903], [2.284, 0.521, 24.154], [0.532, 6.92, 24.579], [9.23, 0.766, 19.933], [2.288, 9.768, 22.57], [2.635, 9.485, 15.013], [5.785, 9.775, 22.567], [9.283, 0.522, 24.152], [5.784, 7.248, 22.768], [9.291, 9.39, 20.253], [5.784, 0.525, 24.151], [3.884, 1.008, 17.615], [1.261, 9.99, 12.294], [5.784, 1.998, 22.761], [7.863, 1.972, 19.143], [7.535, 8.362, 23.05], [7.535, 4.48, 24.524], [5.784, 5.775, 24.156], [0.536, 3.108, 23.052], [4.036, 4.479, 24.527], [2.139, 1.666, 19.603], [1.116, 8.984, 14.033], [2.182, 9.093, 16.909], [7.51, 8.692, 20.902], [0.647, 3.295, 17.49], [3.365, 3.555, 18.323], [7.748, 3.219, 20.794], [0.534, 4.478, 24.524], [9.285, 7.243, 22.758], [0.441, 3.488, 20.872], [7.537, 6.922, 24.577], [2.223, 5.787, 20.078], [7.535, 3.112, 23.05], [2.284, 7.241, 22.764], [2.567, 5.733, 11.604], [4.033, 8.36, 23.054], [9.285, 4.507, 20.419], [7.535, 9.73, 24.525], [0.533, 9.727, 24.521], [9.386, 8.97, 18.238], [2.284, 1.991, 22.763], [0.319, 8.525, 15.963], [3.929, 8.344, 20.976], [4.032, 6.92, 24.582], [4.585, 1.863, 19.29], [9.286, 1.994, 22.763], [0.095, 0.423, 14.78], [4.078, 3.169, 20.873], [2.333, 3.872, 20.312], [4.034, 3.111, 23.052], [2.086, 1.856, 17.365], [9.568, 6.905, 11.836], [3.243, 7.257, 19.357], [2.284, 5.771, 24.156], [5.784, 4.526, 22.569], [4.034, 1.671, 24.578], [4.036, 9.729, 24.528], [2.271, 10.328, 20.504], [7.533, 1.672, 24.576], [9.282, 9.771, 22.567], [6.342, 0.642, 19.567], [5.669, 9.49, 20.501], [9.285, 4.52, 22.566], [0.534, 1.669, 24.582], [0.952, 0.209, 17.307], [9.464, 10.115, 16.399], [0.656, 8.954, 20.818], [9.284, 5.774, 24.15], [7.907, 3.576, 16.096], [0.535, 8.357, 23.05], [2.287, 4.52, 22.571], [4.236, 3.248, 13.665], [6.1, 0.755, 14.636], [5.491, 8.181, 18.956], [4.122, 6.709, 13.356], [9.576, 3.858, 16.632], [5.656, 7.439, 17.264], [4.8, 3.285, 15.776], [2.676, 4.532, 13.895], [7.119, 8.141, 16.753], [4.235, 8.222, 16.598], [6.508, 1.976, 16.213], [1.811, 7.295, 17.824], [5.81, 5.739, 16.46], [8.296, 1.096, 17.195], [9.457, 8.727, 10.93], [4.912, 7.975, 12.374], [10.257, 7.087, 17.916], [4.546, 5.979, 18.464], [9.488, 6.282, 19.646], [8.26, 9.762, 14.793], [4.339, 4.614, 17.008], [8.009, 4.782, 11.408], [4.168, 0.414, 20.714], [8.927, 3.669, 18.524], [7.258, 0.027, 12.283], [3.823, 9.212, 12.277]]}, "structure_after_r2SCAN": {"cell_angstrom": [10.5, 10.5, 30.0], "elements": "O O O O Si O O Si O Si O Si O O O O O Si Si O O Si Si Si O Si O O O Si O O O Si Si O O O Si O Si O O Si O Si O O Si O O O O O Si O O O O O O Si O Si Si O O O Si O O Si O O Hf O O O O O Hf O Hf Hf O O O Hf Hf O Hf Hf O O Hf Hf O O O O O O O O O Hf O O Hf Hf O O O O O O O Hf O O O Hf Hf Hf O Hf Hf O O O Hf O O O Hf O O O Hf O Hf O Hf O In O O O Mo Mo O O O O In O O O In Mo In O O O Mo O O O O O", "tags": "11101010110011101010101001111111010100000111000000000001100111001111000111221212221211212222211111112212122121221211212111211122221221122111212211111111111111111111111111", "positions_angstrom": [[5.912, 4.243, 13.088], [7.76, 8.25, 9.888], [10.574, 3.024, 14.864], [5.884, 2.443, 5.69], [1.105, 1.894, 14.312], [0.564, 1.267, 5.605], [10.053, 5.508, 16.324], [8.22, 1.629, 8.49], [8.922, 5.972, 9.352], [6.821, 3.687, 11.898], [4.979, 0.571, 7.455], [3.121, 4.092, 7.872], [7.662, 2.362, 12.487], [0.389, 9.376, 9.783], [3.503, 5.189, 16.113], [8.508, 2.124, 5.45], [9.728, 0.502, 11.833], [9.2, 8.319, 6.067], [1.48, 8.378, 9.179], [8.0, 7.351, 5.461], [5.471, 0.697, 10.12], [5.835, 0.018, 8.708], [8.243, 1.166, 11.599], [1.862, 1.843, 8.967], [3.276, 1.653, 5.821], [4.391, 7.974, 9.155], [8.327, 1.762, 10.094], [2.843, 4.978, 9.214], [0.271, 4.733, 10.676], [1.678, 5.485, 10.256], [1.739, 7.122, 13.521], [1.148, 6.911, 9.759], [7.012, 6.582, 7.738], [9.313, 5.546, 10.866], [3.934, 6.487, 6.359], [3.031, 8.703, 9.618], [9.583, 1.3, 7.686], [5.411, 6.386, 5.665], [4.66, 1.943, 6.639], [0.157, 7.94, 5.418], [6.974, 6.236, 6.137], [1.196, 2.069, 12.71], [3.279, 2.043, 9.816], [2.699, 5.916, 13.108], [1.915, 0.639, 7.875], [9.534, 1.0, 6.083], [1.792, 3.168, 8.004], [2.84, 7.321, 5.5], [8.152, 7.243, 8.698], [7.395, 0.229, 8.302], [2.162, 9.77, 5.614], [4.149, 7.168, 7.801], [7.429, 4.682, 5.818], [3.195, 5.057, 6.584], [1.643, 8.293, 5.997], [4.2, 1.722, 12.258], [5.026, 7.241, 10.544], [9.048, 9.944, 5.816], [7.467, 2.858, 7.732], [6.55, 8.381, 13.369], [5.765, 3.185, 10.708], [7.337, 9.832, 13.75], [4.41, 3.12, 7.729], [1.981, 0.748, 6.23], [4.635, 1.964, 10.735], [0.827, 1.581, 10.157], [5.555, 8.968, 8.763], [2.53, 2.03, 15.095], [7.337, 3.072, 6.124], [9.196, 7.953, 7.67], [1.437, 8.235, 7.594], [0.817, 0.908, 11.627], [6.485, 2.588, 17.957], [3.235, 9.145, 18.703], [2.744, 0.297, 23.9], [0.992, 6.696, 24.325], [9.639, 0.573, 19.704], [2.748, 9.544, 22.316], [3.05, 9.492, 14.831], [6.245, 9.551, 22.313], [9.743, 0.298, 23.898], [6.245, 7.024, 22.514], [9.731, 9.201, 20.022], [6.244, 0.301, 23.897], [4.232, 0.839, 17.362], [1.524, 10.049, 12.122], [6.244, 1.774, 22.507], [8.266, 1.779, 18.925], [7.995, 8.138, 22.796], [7.995, 4.256, 24.27], [6.244, 5.551, 23.901], [0.996, 2.884, 22.798], [4.496, 4.255, 24.273], [2.57, 1.519, 19.373], [1.502, 9.05, 13.852], [2.637, 9.019, 16.708], [7.955, 8.485, 20.651], [1.029, 3.213, 17.26], [3.784, 3.404, 18.129], [8.193, 3.009, 20.566], [0.994, 4.254, 24.27], [9.745, 7.019, 22.504], [0.887, 3.307, 20.615], [7.998, 6.698, 24.323], [2.7, 5.628, 19.827], [7.995, 2.888, 22.796], [2.744, 7.017, 22.51], [2.625, 5.659, 11.537], [4.493, 8.136, 22.8], [9.729, 4.321, 20.191], [7.995, 9.506, 24.271], [0.993, 9.503, 24.267], [9.792, 8.796, 18.008], [2.744, 1.767, 22.509], [0.775, 8.476, 15.777], [4.433, 8.098, 20.721], [4.492, 6.696, 24.328], [4.988, 1.666, 19.048], [9.746, 1.77, 22.509], [0.472, 0.409, 14.644], [4.522, 2.957, 20.639], [2.786, 3.719, 20.103], [4.494, 2.887, 22.798], [2.457, 1.77, 17.16], [9.518, 6.842, 11.836], [3.71, 7.09, 19.093], [2.744, 5.547, 23.902], [6.244, 4.302, 22.315], [4.494, 1.447, 24.324], [4.496, 9.505, 24.274], [2.687, 10.182, 20.275], [7.993, 1.448, 24.322], [9.742, 9.547, 22.313], [6.752, 0.458, 19.32], [6.117, 9.289, 20.25], [9.745, 4.296, 22.312], [0.994, 1.445, 24.328], [1.358, 0.117, 17.13], [9.848, 9.961, 16.193], [1.103, 8.775, 20.56], [9.744, 5.55, 23.896], [8.262, 3.416, 15.892], [0.995, 8.133, 22.796], [2.747, 4.296, 22.317], [4.2, 3.158, 13.664], [6.465, 0.369, 14.607], [5.978, 8.041, 18.658], [4.264, 6.614, 13.272], [9.911, 3.766, 16.448], [6.098, 7.284, 16.982], [5.172, 3.096, 15.622], [2.707, 4.528, 13.861], [7.512, 8.046, 16.422], [4.627, 8.023, 16.369], [6.89, 1.791, 15.982], [2.259, 7.179, 17.582], [6.258, 5.573, 16.211], [8.689, 0.925, 16.977], [9.414, 8.692, 10.976], [5.143, 7.828, 12.301], [10.721, 6.941, 17.682], [5.05, 5.811, 18.262], [10.005, 6.081, 19.414], [8.74, 9.536, 14.507], [4.803, 4.458, 16.831], [8.044, 4.645, 11.392], [4.592, 0.2, 20.473], [9.306, 3.498, 18.307], [7.49, -0.206, 12.146], [4.136, 9.14, 12.273]]}, "run_times": ["melt and quench of 2 cells with the learned potential PET-MAD, 64 runs (170 atoms): 1,964 to 9,350 s each on 4 vCPUs (AMD EPYC, Intel Xeon).", "r²SCAN relaxation, 128 runs (170 atoms): 116 to 1,309 s each on 16 vCPUs (AMD EPYC, Intel Xeon).", "HSE06 single point, 4 runs (170 atoms): 805 to 995 s each on 16 vCPUs (Intel Xeon)."]}